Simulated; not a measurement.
{"formula": "C14H18N4O2", "space_group": "P-1", "property": "band gap", "method": {"name": "HSE06, without phonons or spin–orbit coupling, but for the values that name the coupling", "program": "dft", "known_error": ""}, "notes": ["HSE06's band edges were sought on its k-mesh, at points where the ground state's bands lie at or near their edges, and where its own levels pointed to a narrower gap. So a place that symmetry doesn't fix is usually taken from those bands, and is only rough.", "Coordinates of k are in the reciprocal axes of the conventional cell."], "values": {"band_gap_eV": 2.76, "gap_type": "indirect", "valence_top_at": "zone-boundary point k = (0.5, −0.5, 0)", "conduction_bottom_at": "near k = (0.16, 0.22, −0.36)", "least_direct_gap_eV": 2.81, "least_direct_gap_at": "near k = (0.43, 0.14, −0.62)", "band_gap_with_spin_orbit_eV": 2.77}, "structure": {"cell": {"a": 6.123, "b": 9.952, "c": 11.974, "alpha": 107.28, "beta": 102.05, "gamma": 100.8}, "sites": [["C", "2i", 0.0585, 0.4347, 0.3269], ["C", "2i", 0.0221, 0.1055, 0.8642], ["C", "2i", 0.0275, 0.7019, 0.669], ["C", "2i", 0.0744, 0.4661, 0.65], ["C", "2i", 0.1433, 0.7216, 0.2044], ["C", "2i", 0.1592, 0.7659, 0.3395], ["C", "2i", 0.1541, 0.3598, 0.9876], ["C", "2i", 0.2271, 0.2805, 0.617], ["C", "2i", 0.2411, 0.7358, 0.6439], ["C", "2i", 0.2449, 0.0774, 0.9248], ["C", "2i", 0.2915, 0.5021, 0.6269], ["C", "2i", 0.3553, 0.1883, 0.0537], ["C", "2i", 0.3842, 0.3425, 0.0505], ["C", "2i", 0.3778, 0.6393, 0.6232], ["H", "2i", 0.0498, 0.9699, 0.2297], ["H", "2i", 0.0683, 0.2166, 0.3166], ["H", "2i", 0.0305, 0.3471, 0.0422], ["H", "2i", 0.1093, 0.9143, 0.0871], ["H", "2i", 0.1349, 0.6055, 0.1698], ["H", "2i", 0.1584, 0.8797, 0.3777], ["H", "2i", 0.2254, 0.4656, 0.3111], ["H", "2i", 0.1758, 0.469, 0.9824], ["H", "2i", 0.2071, 0.9658, 0.9256], ["H", "2i", 0.2397, 0.1708, 0.6074], ["H", "2i", 0.3046, 0.7814, 0.194], ["H", "2i", 0.2437, 0.1715, 0.1119], ["H", "2i", 0.3185, 0.7509, 0.3891], ["H", "2i", 0.3662, 0.0853, 0.8699], ["H", "2i", 0.4528, 0.4246, 0.1422], ["H", "2i", 0.4643, 0.3314, 0.4012], ["H", "2i", 0.5076, 0.363, -0.0009], ["H", "2i", 0.522, 0.1731, 0.0943], ["O", "2i", 0.1809, 0.9507, 0.6255], ["O", "2i", 0.4759, 0.0813, 0.3643], ["N", "2i", 0.0369, 0.3228, 0.641], ["N", "2i", 0.0624, 0.2546, 0.864], ["N", "2i", 0.3211, 0.8775, 0.635], ["N", "2i", 0.3829, 0.3832, 0.6071]], "relaxed_in": "r²SCAN+rVV10", "starting_structure": "a measured one from the Crystallography Open Database"}, "ground_state": {"method": "r²SCAN+rVV10", "program": "dft", "energy_above_hull_meV_per_atom": 245, "band_gap_eV": 1.74, "magnetic_order": "none"}, "notes_on_the_results": {"notes": ["The gap with spin–orbit coupling is HSE06's, plus the 0.01 eV that the coupling adds to the gap in r²SCAN on this structure.", "The remaining notes are on the crystal's structure and ground state.", "Its volume ends 8% smaller than in the measured structure from which it began. The calculation leaves out thermal and zero-point expansion."]}, "run_times": {"this_property": ["HSE06 single point with band energies (76 atoms, 16 k-points, bands at 6 k-points): 24 s on 32 vCPUs (AMD EPYC).", "r²SCAN single point, 2 runs (76 atoms): 10 s (16 k-points) and 29 s (72 k-points) on 16 vCPUs (Intel Xeon).", "r²SCAN single point with band energies, 3 runs (76 atoms, 16 k-points): from 21 s (bands at 45 k-points) to 30 s (bands at 80 k-points) on 16 vCPUs (AMD EPYC), summing to 74 s.", "r²SCAN+SOC single point with band energies (76 atoms, 16 k-points, with a search for the band edges over many further k-points): 25 s on 16 vCPUs (AMD EPYC).", "Together these used 50 vCPU-minutes.", "Of these, the runs added for a study of the band edges with spin–orbit coupling (methods run: r²SCAN, r²SCAN+SOC) used 37 vCPU-minutes.", "A calculation may also rest on runs that weren't added for it."]}}